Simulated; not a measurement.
{"formula": "EuPdIn2", "space_group": "Cmcm", "property": "surface energy and work function", "of": {"face": "(0 2 1)", "termination": "Eu, with In at 0.61 Å beneath it as cut"}, "method": {"name": "r²SCAN on a slab", "program": "dft", "known_error": "In our r²SCAN tests on four faces of Fe and Ni, work functions were 0.25 to 1.0 eV too low, and Fe's mean surface energy matched measurement; other magnets' are untested."}, "notes": ["The slab was started in the crystal's magnetic order, and no other was tried at the face.", "The surface stress is rough: in our test on one face of a metal, it went from 0.8 to 1.9 N/m with the mesh and the thickness.", "The moments are sizes, for each element's outermost atoms, however deep those lie. Each is within a sphere whose radius is about 0.4 of its atom's shortest bond, so a change in that bond at the face changes the value by that alone.", "The cut breaks 18.6 Eu–In (3.40 to 3.42 Å), 9.3 Eu–Pd (3.24 Å), 7.0 In–In (3.21 to 3.26 Å) and 4.6 Pd–In (2.78 Å) bonds per nm², for the two new faces together.", "The slab is bare and stoichiometric. A learned potential (PET-OMat) chose its cut and starting positions, from which r²SCAN relaxed it. A reconstruction may have been missed, and no other thickness was tried.", "The remaining notes are on the crystal's structure and ground state.", "r²SCAN puts Eu's filled 4f levels too high, which narrows the gap of a compound of divalent Eu or closes it, and its volume can be 5% too small.", "r²SCAN can choose the wrong magnetic order in a metal."], "caution": "The crystal's structure or ground state is in some doubt; see the notes after the results.", "structure": {"cell": {"a": 4.555, "b": 10.58, "c": 7.827}, "sites": [["Eu", "4c", 0, 0.0653, 0.25], ["Pd", "4c", 0, 0.7836, 0.25], ["In", "8f", 0, 0.3533, 0.053]], "relaxed_in": "r²SCAN", "starting_structure": "a calculated one from the Materials Project", "slab": {"atoms": 24, "thickness_A": 13.1, "surface_cell": {"a": 4.56, "b": 9.72, "gamma": 76.4}}}, "values": {"surface_energy_J_per_m2": 0.89, "work_function_eV": 3.39, "tensile_surface_stress_averaged_over_directions_N_per_m": 1.0, "outer_atoms_move_out_from_slab_middle_A": {"Eu": -0.12}, "moment_within_spheres_of_topmost_atoms_μB": {"Eu": 6.87}, "their_moment_within_spheres_in_the_crystal_μB": {"Eu": 6.8}}, "ground_state": {"method": "r²SCAN", "program": "dft", "energy_above_hull_meV_per_atom": 0, "magnetic_order": "ferromagnetic"}, "notes_on_the_results": {"notes": ["The remaining notes are on the crystal's structure and ground state.", "Learned potentials relaxed some other structures of this formula and put them higher, and DFT didn't calculate them, so one may still be lower."]}, "run_times": {"this_property": ["The learned potential PET-OMat, first guess at the structure, which DFT may not use (8 atoms): 13 s on 4 vCPUs (AMD EPYC).", "The learned potential PET-OMat, screening and relaxations of candidate slabs, 3 runs (at most 96 atoms): from 42 s (1 face) to 3.0 min (13 faces) on 16 vCPUs (AMD EPYC), summing to 4.5 min.", "r²SCAN relaxation in a fixed cell, 3 runs (spin-polarised, cell with vacuum, 4 steps): from 39 s (16 atoms, 40 k-points) to 2.0 min (24 atoms, 32 k-points) on 16 vCPUs (AMD EPYC), summing to 3.6 min.", "r²SCAN single point, 6 runs (spin-polarised): from 27 s (8 atoms, 1,296 k-points) to 2.1 min (24 atoms, 72 k-points, cell with vacuum) on 16 vCPUs (AMD EPYC), summing to 6.2 min.", "Together these used 3.8 vCPU-hours.", "These runs were for 3 cuts of its faces together."]}}